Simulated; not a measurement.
{"material": "amorphous Al₄₆Hf₃₅Si₁₉ oxide", "family": "amorphous high-κ oxides", "design": {"base": "Al", "second": "Hf", "second_percent": 35, "third": "Si", "third_percent": 19, "fourth": null, "fourth_percent": 0, "nitrogen": 0}, "nominal_atomic_percent": {"Al": 16.61, "Hf": 12.64, "O": 63.9, "Si": 6.86}, "method": "One cell of this glass, which learned potentials quenched from the melt and DFT then relaxed. One cell's values scatter about the glass's. Springs kept the hot anions from pairing. So fast a quench leaves more disorder than a real glass has, and the composition may really crystallise or unmix. VASP then calculated the cells in r²SCAN+rVV10 at one k-point, without spin. A cell counts as relaxed if no force is over 0.15 eV/Å. A learned potential proposes how the ions follow a strain or a field, and directions in which it slides are pinned. That can leave one cell's modulus a fifth too high. The moduli are Voigt's averages, an upper bound. Neighbours are counted within 1.32 times the cation's usual distance to its three nearest anions, and their means are over the cations. The mean bond length averages each kind of bond's median. The formation energy is from the elements' crystals and molecules, whose runs had their own cutoff and k-meshes, with no correction. The electrons' responses are plain r²SCAN's. The spectrum is of independent electrons on a finer mesh, with the empty bands raised by HSE06's shift. Tauc's line is fitted where α is 30,000 to 200,000 per cm, and no gap is given where it ends well below the cells' lowest transitions. The index is at 633 nm, from ε∞ in a finite field, with that spectrum's dispersion.", "check_against_measurements": {"summary": "Against measurements on dense films and bulk glasses of oxides and oxynitrides, this method's mean error, and its root-mean-square error in a change, were: density 1% low and 5% (45 cases); Young's modulus 18% low and 21% (29 cases); index 1% high and 3% (34 cases); dielectric constant κ 3% low and 37% (76 cases); Tauc gap 13% low and 23% (31 cases, and 1 with no value). Over amorphous materials of all sorts, they were 1% high and 2% for 50 bond lengths, and 1% high and 13% for 53 coordination numbers. No formation energy or thermal conductivity was compared.", "properties": {"density": {"bar": "met", "least_change_taken_as_resolved": "12%"}, "Young's modulus": {"bar": "missed, with an error in a change of 21% (23% among films), against a bar of 11% and 64% for predicting no change", "least_change_taken_as_resolved": "26%"}, "refractive index": {"bar": "missed, with an error in a change of 4.1% among films, against a bar of 3.5% and 19% for predicting no change", "least_change_taken_as_resolved": "7%"}, "dielectric constant κ": {"bar": "missed, with an error in a change of 37% (45% among films), against a bar of 15% and 90% for predicting no change", "least_change_taken_as_resolved": "57%"}, "Tauc gap": {"bar": "missed, with an error in a change of 23%, against a bar of 9% and 39% for predicting no change", "least_change_taken_as_resolved": "26%"}, "mean bond length": {"bar": "missed, with an error in a change of 2.7% among films, against a bar of 2% and 22% for predicting no change", "least_change_taken_as_resolved": "4%"}, "mean coordination number": {"bar": "missed, with an error in a change of 13% (15% among films), against a bar of 10% and 69% for predicting no change", "least_change_taken_as_resolved": "17%"}}}, "atoms_in_the_cell": {"Al": 18, "Hf": 13, "O": 65, "Si": 6}, "density_g_per_cm3": 5.156, "youngs_modulus_gpa": 99.223, "mean_coordination": 4.919, "mean_bond_length_angstrom": 1.903, "formation_energy_ev_per_atom": -3.317, "static_dielectric_constant": 8.953, "refractive_index": 1.754, "tauc_gap_ev": 6.068, "bulk_modulus_gpa": 64.825, "shear_modulus_gpa": 39.852, "electronic_dielectric_constant": 3.015, "hse06_gap_between_levels_at_gamma_ev": 5.866, "failures": [], "structure_from_the_learned_potential": {"cubic_cell_side_angstrom": 10.918, "positions_angstrom": {"Al": [[1.596, 8.446, 7.939], [9.605, 4.83, 4.848], [5.439, 9.375, 0.075], [1.154, 1.756, 6.133], [4.885, 3.644, 10.164], [3.266, 10.808, 6.732], [4.282, 6.44, 4.769], [7.91, 7.559, 3.281], [2.118, 2.023, 10.04], [10.89, 6.678, 9.729], [0.318, 9.571, 5.886], [2.381, 0.091, 3.804], [10.844, 6.348, 6.681], [6.19, 5.069, 8.624], [7.388, 5.965, 5.918], [0.982, 2.319, 1.979], [8.287, 0.762, 9.519], [6.662, 2.099, 1.392]], "Hf": [[0.106, 10.354, 9.555], [2.397, 5.086, 8.951], [4.208, 2.708, 7.335], [8.959, 8.625, 0.224], [3.826, 2.982, 2.075], [4.564, 7.634, 8.109], [2.118, 5.661, 1.486], [5.875, 8.984, 5.215], [6.653, 4.59, 3.313], [10.491, 10.047, 2.639], [9.078, 3.434, 0.267], [5.316, 1.176, 4.36], [5.28, 6.216, 0.815]], "O": [[9.04, 6.129, 3.501], [0.412, 5.784, 8.26], [4.481, 9.517, 1.508], [5.714, 2.791, 3.093], [10.294, 9.449, 4.48], [2.658, 4.269, 6.97], [2.881, 5.448, 4.592], [0.471, 5.094, 5.558], [9.252, 7.036, 10.125], [4.468, 5.571, 8.521], [5.258, 7.74, 10.288], [1.248, 5.801, 10.623], [5.135, 2.528, 0.564], [3.116, 9.325, 7.649], [5.915, 9.25, 7.374], [4.55, 7.49, 6.153], [6.297, 0.602, 2.331], [1.751, 0.386, 9.765], [3.423, 3.016, 9.32], [8.898, 10.043, 9.737], [9.302, 3.703, 9.162], [5.754, 5.522, 4.872], [0.562, 6.381, 2.416], [1.746, 2.903, 4.95], [6.761, 6.473, 2.202], [9.677, 5.178, 0.985], [0.975, 3.19, 9.273], [9.985, 1.286, 9.17], [2.64, 7.064, 8.441], [6.799, 6.212, 7.55], [4.99, 2.659, 5.586], [7.326, 7.552, 5.034], [10.717, 9.621, 0.628], [2.403, 2.074, 0.843], [0.407, 10.055, 7.57], [4.451, 7.961, 3.753], [5.778, 3.345, 8.542], [0.59, 8.326, 9.399], [4.666, 4.916, 2.319], [10.546, 2.418, 0.93], [3.636, 4.904, 0.023], [7.757, 1.722, 10.903], [8.767, 0.032, 2.376], [6.562, 10.833, 5.176], [1.446, 0.057, 5.413], [10.718, 2.486, 6.972], [3.378, 7.231, 1.573], [5.418, 10.439, 9.671], [7.101, 9.503, 0.78], [9.126, 8.341, 2.21], [4.761, 0.678, 7.461], [1.955, 3.861, 2.361], [7.273, 0.644, 8.148], [0.771, 7.886, 6.417], [0.873, 0.767, 2.89], [2.539, 1.474, 7.166], [10.315, 4.083, 3.369], [2.289, 9.401, 3.007], [3.527, 1.363, 3.25], [7.88, 4.351, 4.961], [3.941, 10.556, 5.048], [6.223, 4.973, 10.434], [7.643, 3.55, 1.759], [9.215, 6.009, 6.206], [6.875, 9.104, 3.285]], "Si": [[7.309, 10.264, 2.262], [10.471, 2.754, 8.551], [3.601, 8.604, 2.482], [1.967, 4.424, 5.439], [5.937, 10.707, 8.169], [10.152, 5.448, 2.483]]}}, "structure_relaxed_by_dft": {"cubic_cell_side_angstrom": 10.894, "positions_angstrom": {"Al": [[1.621, 8.407, 7.923], [9.569, 4.795, 4.86], [5.429, 9.37, 0.073], [1.146, 1.748, 6.12], [4.879, 3.64, 10.131], [3.261, 10.784, 6.72], [4.263, 6.435, 4.738], [7.882, 7.547, 3.279], [2.116, 2.016, 10.008], [10.869, 6.652, 9.715], [0.323, 9.537, 5.873], [2.378, 0.091, 3.792], [10.803, 6.33, 6.675], [6.21, 5.038, 8.612], [7.344, 5.958, 5.91], [0.975, 2.314, 1.973], [8.276, 0.768, 9.495], [6.649, 2.105, 1.394]], "Hf": [[0.11, 10.321, 9.531], [2.389, 5.059, 8.94], [4.205, 2.707, 7.315], [8.932, 8.605, 0.224], [3.818, 2.978, 2.062], [4.592, 7.577, 8.08], [2.119, 5.645, 1.5], [5.85, 8.98, 5.204], [6.633, 4.59, 3.308], [10.493, 9.997, 2.629], [9.046, 3.439, 0.265], [5.309, 1.181, 4.344], [5.264, 6.205, 0.802]], "O": [[8.995, 6.106, 3.504], [0.413, 5.76, 8.246], [4.462, 9.526, 1.498], [5.701, 2.794, 3.079], [10.268, 9.421, 4.475], [2.651, 4.265, 6.947], [2.858, 5.442, 4.564], [0.454, 5.081, 5.549], [9.227, 7.02, 10.089], [4.472, 5.515, 8.538], [5.254, 7.73, 10.271], [1.248, 5.782, 10.613], [5.132, 2.531, 0.559], [3.125, 9.3, 7.635], [5.912, 9.219, 7.367], [4.52, 7.479, 6.125], [6.297, 0.613, 2.34], [1.754, 0.379, 9.736], [3.419, 3.011, 9.296], [8.882, 10.025, 9.719], [9.269, 3.713, 9.13], [5.734, 5.519, 4.874], [0.563, 6.366, 2.435], [1.74, 2.889, 4.933], [6.731, 6.477, 2.194], [9.651, 5.181, 0.988], [0.979, 3.188, 9.238], [9.973, 1.29, 9.153], [2.662, 7.025, 8.418], [6.722, 6.244, 7.539], [4.964, 2.674, 5.555], [7.302, 7.539, 5.028], [10.703, 9.575, 0.619], [2.395, 2.078, 0.833], [0.405, 10.028, 7.55], [4.433, 7.953, 3.728], [5.789, 3.32, 8.518], [0.607, 8.292, 9.374], [4.639, 4.927, 2.34], [10.524, 2.429, 0.912], [3.638, 4.88, 0.05], [7.742, 1.721, 10.882], [8.774, 0.026, 2.355], [6.549, 10.822, 5.18], [1.454, 0.049, 5.401], [10.686, 2.494, 6.945], [3.367, 7.228, 1.547], [5.425, 10.444, 9.654], [7.083, 9.483, 0.784], [9.107, 8.314, 2.213], [4.757, 0.68, 7.431], [1.943, 3.845, 2.366], [7.281, 0.641, 8.111], [0.775, 7.854, 6.404], [0.868, 0.764, 2.882], [2.531, 1.473, 7.154], [10.28, 4.065, 3.372], [2.262, 9.378, 2.988], [3.521, 1.352, 3.236], [7.841, 4.328, 4.966], [3.94, 10.522, 5.029], [6.231, 4.952, 10.419], [7.628, 3.555, 1.764], [9.171, 5.986, 6.216], [6.859, 9.095, 3.286]], "Si": [[7.307, 10.249, 2.26], [10.442, 2.758, 8.526], [3.587, 8.593, 2.459], [1.954, 4.413, 5.422], [5.936, 10.689, 8.142], [10.121, 5.437, 2.492]]}}, "run_times": ["melt and quench on the learned potential PET-MAD-S 1.6 (with VASP's single points, to correct its pressure), 6 runs (97 to 102 atoms): 4,460 to 7,865 s each on 4 vCPUs (AMD EPYC).", "r²SCAN+rVV10 relaxation in VASP, 6 runs (97 to 102 atoms): 240 to 685 s each on 16 vCPUs (AMD EPYC, Intel Xeon).", "r²SCAN response to a field in VASP, 4 runs (97 to 102 atoms): 1,081 to 1,826 s each on 16 vCPUs (AMD EPYC).", "r²SCAN+rVV10 force constants in VASP, 4 runs (97 to 102 atoms): 474 to 923 s each on 16 vCPUs (AMD EPYC, Intel Xeon).", "r²SCAN+rVV10 elastic constants in VASP, 6 runs (97 to 102 atoms): 848 to 1,227 s each on 16 vCPUs (AMD EPYC, Intel Xeon).", "HSE06 levels in VASP, 4 runs (97 to 102 atoms): 127 to 282 s each on 16 vCPUs (AMD EPYC, Intel Xeon).", "r²SCAN optical spectrum in VASP, 4 runs (97 to 102 atoms): 406 to 984 s each on 16 vCPUs (AMD EPYC, Intel Xeon)."]}